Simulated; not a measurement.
{"subject": "A step of wet etching: the Si–N bond of Si(NH₂)₃–N(SiH₃)₂, attacked in water by water, with 3 further water molecules", "context": "The cluster is a free molecule that stands for one site of silicon nitride, with no lattice to hold it. The etchant is met in rinses and every aqueous bath. Clusters and etchants are crossed systematically, so this needn't be a workable etch, and one step's rate isn't a film's etch rate.", "cluster_smiles": "N[Si:1](N)(N)[N:2]([SiH3])[SiH3]", "etchant_smiles": "[OH2:3]", "numbered_atoms": "1 is the centre, 2 leaves it, and 3 or an atom like it attacks. Protons on N, O, S and halogens are free to move, so the names are of the starting forms.", "total_charge": 0, "method": {"search": "A learned potential (OrbMol-v2), with a correction for the solvent that we fitted to DFT, searched at random for the complexes, intermediates and saddles, with protons passing directly or by way of the other molecules. It kept only paths on which the named etchant breaks the named bond, though a water may bind the centre too, and which leave the cluster's other bonds whole. So an attack by another of the molecules, on another bond or on a capping group may be faster. Most of that search ran on a quicker network that we taught to copy the potential, which then refined the lowest. All structures are closed shells, so no path by way of radicals, or of the solid's own electrons and holes, was searched.", "structures_and_vibrations": "B3LYP-D4 in PySCF, in a C-PCM continuum of water with SMD's radii (but at least 2 Å for metals), then converged the lowest candidates, followed each saddle downhill to both its ends by relaxations in short steps, and gave the vibrations, by differences of its forces. Its basis is def2-SVP on H to F, and def2-TZVP on heavier atoms without the main groups' f functions, with diffuse functions on N, chalcogens and halogens. Every structure, vibration and energy here is from DFT or beyond. ", "energies": "Final energies are single points by PySCF, in the def2-TZVPD basis with density fitting, in SMD's continuum of water at 25 °C, with SMD18's radii for Br and I and at least 2 Å for each metal. Elements past Kr have def2's scalar-relativistic core potentials, and there is no other relativity, no spin–orbit coupling and no counterpoise correction. The second continuum is C-PCM, with 1.2 times the van der Waals radii (1.32 Å for H, and at least 2.4 Å for metals) and no surface tensions. The values in a vacuum are on the same structures. There most ions with two or more negative charges don't bind their last electrons, which only the basis holds in. CCSD(T) is a composite estimate of its basis limit in a vacuum, with ωB97M-V's solvation energy added: Hartree–Fock in quadruple zeta, MP2's correlation extrapolated from triple and quadruple zeta (both by PySCF), and Psi4's DLPNO-CCSD(T) less its local MP2 in triple zeta, with its normal cut-offs, but for a tight one on pairs and looser ones on triples. The bases are jun-cc-pV(n+d)Z for H, B to F and Al to Cl, cc-pwCVnZ for the d block, and aug-cc-pwCVnZ less its highest diffuse shell for the heavier p block, with core potentials from Cu on. The d block's outer cores and the heavier p block's d shells are correlated, and other cores are frozen. On 14 small reactions of ours, the local approximation was 0.014 eV (0.6% of their mean size) from canonical CCSD(T) on average, and at most 0.04 eV (3%), and bound every complex a little too weakly.", "charges_and_bond_orders": "Charges, Wiberg's bond orders (both in intrinsic atomic orbitals) and frontier levels are ωB97M-V's in SMD. Atoms are numbered by their lines in that point's own structure, and angles are in degrees.", "free_energies": "A free energy adds to each method's energy the zero-point and thermal terms of a rigid rotor and harmonic oscillator, with Grimme's free-rotor entropy for soft modes, at 1 mol/L. Each state is the lowest arrangement that was found for it, with no symmetry number or entropy of conformers, so values are for one bond. Changes of conformer and of hydrogen bonds, the moves of protons away from an intermediate's centre or within the reactants' and products' complexes, and a metal's uptake of water are all taken to be fast.", "barriers_and_rates": "The barrier is the largest rise in free energy along the path, from the separate reactants, their complex, or any intermediate that is reached before that rise's top. B3LYP-D4, with estimated thermal terms, judges which minima off the path are so reached. But where such a minimum seemed deep enough to raise the barrier, and its way in lay within about 30 kJ/mol of that top, ωB97M-V at 25 °C settles it for all methods. Every method's barrier is along the path that is lowest by ωB97M-V, which needn't be its own lowest. Rates are Eyring's, with no tunnelling or recrossing. The continuum is that of pure water at 25 °C at every temperature, which is a rough stand-in for a hot or concentrated bath, and its own entropy is counted in the energy. Bringing molecules together costs a gas's entropy here, so a barrier from the separate reactants probably grows too fast with temperature, by roughly 15 kJ/mol in 100 K, and these rates give no reliable activation energy."}, "known_errors": "These calculations missed their check against measurements, in every method. On 31 measured rates of molecules in water, ωB97M-V's barriers are 13 kJ/mol (17%) off on average, which is over a hundredfold in rate. It orders 49 of 53 clearly different pairs of molecules' rates rightly, but its differences are about as far off as the measured ones are large. Against 19 etch rates of Si, Ge and their compounds, each taken as one site's barrier, it's 27 kJ/mol (30%) off, and orders only 16 of 21 clear pairs rightly, so it doesn't predict selectivities. Its 22 activation energies are 30 kJ/mol (51%) too low on average. No molecule tested an oxidation, fluoride's attack on Si, or any bond of Si or Ge but Si–O, and nothing tested HfO₂, ZrO₂, a low-k film or any III–V compound but AlN. For Si–N bonds, ωB97M-V's barriers are 38 kJ/mol (40%) too low on average against six etch rates of silicon nitride, and they wrongly make it faster than silica in dilute HF. In our own tests, three new searches in place of the one, with an earlier and less thorough way of following them up, moved 102 barriers by 4 kJ/mol (6%) on average, 13 of them by over 10, and by at most 26. Converging and vibrating the structures again in a triple-zeta basis on every atom moved 21 smaller cases' barriers by 1.2 kJ/mol (1.4%) on average, and by at most 4. The forces leave out the grid's response. Adding it, on a finer grid, moved 34 structures' free energies by 0.3 kJ/mol on average (0.4% of a typical barrier), and by at most 3.", "separate_reactants": {"about": "The zero of every level is the cluster alone at 1 mol/L, and the etchant together with its waters at 13.8 mol/L, which is pure water's 55.3 shared among such clusters, each in the continuum.", "cluster": {"centre": "Si2", "centre's_charge": 1.73, "centre's_neighbours": [{"atoms": "Si2–N5", "group": "N(Si)(Si), which leaves", "length_ang": 1.753, "bond_order": 0.69, "charge": -1.33, "hydrogen_bonds_accepted": 0}, {"atoms": "Si2–N1", "group": "NH₂", "length_ang": 1.714, "bond_order": 0.82, "charge": -1.05, "hydrogen_bonds_accepted": 0, "angle_from_the_leaving_atom": 118}, {"atoms": "Si2–N3", "group": "NH₂", "length_ang": 1.719, "bond_order": 0.8, "charge": -1.04, "hydrogen_bonds_accepted": 0, "angle_from_the_leaving_atom": 104}, {"atoms": "Si2–N4", "group": "NH₂", "length_ang": 1.718, "bond_order": 0.8, "charge": -1.04, "hydrogen_bonds_accepted": 0, "angle_from_the_leaving_atom": 104}], "highest_filled_eV": -9.353, "lowest_empty_eV": 0.843}, "etchant_with_its_waters": {"molecules": "4 H₂O", "highest_filled_eV": -11.552}}, "mechanism": "associative: the centre takes a new group, and the bond breaks afterwards", "lowest_path_found": [{"point": "the reactants' complex", "molecules": "Si₃H₁₂N₄ + 4 H₂O", "free_energy_at_25_C_kJ_per_mol": {"ωB97M-V": 14.3, "PBE0-D3(BJ)": 3.7, "r²SCAN-D4": 6.6, "LC-ωPBE-D3(BJ)": 9.7, "CCSD(T)": 16.4, "ωB97M-V in C-PCM": 24.3}, "energy_without_thermal_terms_by_ωB97M-V_kJ_per_mol": -36.1, "centre": "Si2", "centre's_charge": 1.75, "centre's_neighbours": [{"atoms": "Si2–N5", "group": "N(Si)(Si), which leaves", "length_ang": 1.741, "bond_order": 0.73, "charge": -1.33, "hydrogen_bonds_accepted": 0}, {"atoms": "Si2–N1", "group": "NH₂", "length_ang": 1.726, "bond_order": 0.79, "charge": -1.01, "hydrogen_bonds_accepted": 1, "angle_from_the_leaving_atom": 111}, {"atoms": "Si2–N3", "group": "NH₂", "length_ang": 1.728, "bond_order": 0.78, "charge": -1.01, "hydrogen_bonds_accepted": 1, "angle_from_the_leaving_atom": 115}, {"atoms": "Si2–N4", "group": "NH₂", "length_ang": 1.727, "bond_order": 0.78, "charge": -1.01, "hydrogen_bonds_accepted": 1, "angle_from_the_leaving_atom": 106}]}, {"point": "saddle 1", "what": "Between the two ends of its descents, Si2–O10 forms.", "unstable_mode_per_cm": "115i", "that_mode_mostly_changes": ["Si2–O10"], "free_energy_at_25_C_kJ_per_mol": {"ωB97M-V": 83.7, "PBE0-D3(BJ)": 77.0, "r²SCAN-D4": 71.5, "LC-ωPBE-D3(BJ)": 80.1, "CCSD(T)": 92.5, "ωB97M-V in C-PCM": 88.6}, "energy_without_thermal_terms_by_ωB97M-V_kJ_per_mol": 32.5, "centre": "Si2", "centre's_charge": 1.73, "centre's_neighbours": [{"atoms": "Si2–N5", "group": "N(Si)(Si), which leaves", "length_ang": 1.754, "bond_order": 0.72, "charge": -1.32, "hydrogen_bonds_accepted": 0}, {"atoms": "Si2–N1", "group": "NH₃", "length_ang": 1.841, "bond_order": 0.56, "charge": -0.78, "hydrogen_bonds_accepted": 0, "angle_from_the_leaving_atom": 102}, {"atoms": "Si2–N3", "group": "NH₂", "length_ang": 1.704, "bond_order": 0.85, "charge": -1.02, "hydrogen_bonds_accepted": 0, "angle_from_the_leaving_atom": 104}, {"atoms": "Si2–N4", "group": "NH₂", "length_ang": 1.702, "bond_order": 0.85, "charge": -1.02, "hydrogen_bonds_accepted": 0, "angle_from_the_leaving_atom": 103}, {"atoms": "Si2–O10", "group": "OH", "length_ang": 2.65, "bond_order": 0.13, "charge": -0.93, "hydrogen_bonds_accepted": 2, "angle_from_the_leaving_atom": 174}]}, {"point": "intermediate 1", "what": "an adduct", "molecules": "Si₃H₁₄N₄O + 3 H₂O", "free_energy_at_25_C_kJ_per_mol": {"ωB97M-V": 1.0, "PBE0-D3(BJ)": -3.9, "r²SCAN-D4": -7.6, "LC-ωPBE-D3(BJ)": -3.8, "CCSD(T)": 4.3, "ωB97M-V in C-PCM": 11.0}, "energy_without_thermal_terms_by_ωB97M-V_kJ_per_mol": -64.2, "centre": "Si2", "centre's_charge": 1.71, "centre's_neighbours": [{"atoms": "Si2–N5", "group": "N(Si)(Si), which leaves", "length_ang": 1.776, "bond_order": 0.65, "charge": -1.33, "hydrogen_bonds_accepted": 0}, {"atoms": "Si2–N1", "group": "NH₃", "length_ang": 2.116, "bond_order": 0.35, "charge": -0.77, "hydrogen_bonds_accepted": 0, "angle_from_the_leaving_atom": 88}, {"atoms": "Si2–N3", "group": "NH₂", "length_ang": 1.749, "bond_order": 0.76, "charge": -0.99, "hydrogen_bonds_accepted": 1, "angle_from_the_leaving_atom": 115}, {"atoms": "Si2–N4", "group": "NH₂", "length_ang": 1.741, "bond_order": 0.78, "charge": -0.99, "hydrogen_bonds_accepted": 1, "angle_from_the_leaving_atom": 117}, {"atoms": "Si2–O11", "group": "OH", "length_ang": 1.745, "bond_order": 0.59, "charge": -0.9, "hydrogen_bonds_accepted": 1, "angle_from_the_leaving_atom": 99}]}, {"point": "saddle 2", "what": "Between the two ends of its descents, H30 moves from O9 to N5.", "unstable_mode_per_cm": "278i", "that_mode_mostly_changes": ["O9–H30", "N5–H30"], "free_energy_at_25_C_kJ_per_mol": {"ωB97M-V": 52.7, "PBE0-D3(BJ)": 47.0, "r²SCAN-D4": 36.9, "LC-ωPBE-D3(BJ)": 44.5, "CCSD(T)": 60.9, "ωB97M-V in C-PCM": 60.5}, "energy_without_thermal_terms_by_ωB97M-V_kJ_per_mol": 4.3, "note": "By ωB97M-V, with the thermal terms, it lies under a neighbouring minimum, and so is no barrier from that side.", "centre": "Si2", "centre's_charge": 1.71, "centre's_neighbours": [{"atoms": "Si2–N5", "group": "NH(Si)(Si), which leaves", "length_ang": 1.99, "bond_order": 0.44, "charge": -1.16, "hydrogen_bonds_accepted": 0}, {"atoms": "Si2–N1", "group": "NH₃", "length_ang": 2.016, "bond_order": 0.4, "charge": -0.76, "hydrogen_bonds_accepted": 0, "angle_from_the_leaving_atom": 179}, {"atoms": "Si2–N3", "group": "NH₂", "length_ang": 1.722, "bond_order": 0.81, "charge": -1.03, "hydrogen_bonds_accepted": 0, "angle_from_the_leaving_atom": 92}, {"atoms": "Si2–N4", "group": "NH₂", "length_ang": 1.717, "bond_order": 0.82, "charge": -1.03, "hydrogen_bonds_accepted": 0, "angle_from_the_leaving_atom": 92}, {"atoms": "Si2–O11", "group": "OH", "length_ang": 1.674, "bond_order": 0.68, "charge": -0.94, "hydrogen_bonds_accepted": 0, "angle_from_the_leaving_atom": 92}], "other_changing_bonds": [{"atoms": "N5–H30", "length_ang": 1.164, "bond_order": 0.57}, {"atoms": "O9–H30", "length_ang": 1.408, "bond_order": 0.27}], "other_imaginary_modes_counted_as_real_per_cm": ["44i"]}, {"point": "intermediate 2", "what": "an adduct", "molecules": "Si₃H₁₅N₄O⁺ + OH⁻ + 2 H₂O", "free_energy_at_25_C_kJ_per_mol": {"ωB97M-V": 56.6, "PBE0-D3(BJ)": 52.4, "r²SCAN-D4": 42.2, "LC-ωPBE-D3(BJ)": 49.9, "CCSD(T)": 66.1, "ωB97M-V in C-PCM": 63.7}, "energy_without_thermal_terms_by_ωB97M-V_kJ_per_mol": 0.6, "centre": "Si2", "centre's_charge": 1.72, "centre's_neighbours": [{"atoms": "Si2–N5", "group": "NH(Si)(Si), which leaves", "length_ang": 2.019, "bond_order": 0.42, "charge": -1.13, "hydrogen_bonds_accepted": 0}, {"atoms": "Si2–N1", "group": "NH₂", "length_ang": 1.713, "bond_order": 0.83, "charge": -1.04, "hydrogen_bonds_accepted": 0, "angle_from_the_leaving_atom": 91}, {"atoms": "Si2–N3", "group": "NH₃", "length_ang": 2.002, "bond_order": 0.41, "charge": -0.76, "hydrogen_bonds_accepted": 0, "angle_from_the_leaving_atom": 179}, {"atoms": "Si2–N4", "group": "NH₂", "length_ang": 1.721, "bond_order": 0.81, "charge": -1.03, "hydrogen_bonds_accepted": 0, "angle_from_the_leaving_atom": 91}, {"atoms": "Si2–O8", "group": "OH", "length_ang": 1.67, "bond_order": 0.68, "charge": -0.94, "hydrogen_bonds_accepted": 0, "angle_from_the_leaving_atom": 91}]}, {"point": "saddle 3", "what": "Between the two ends of its descents, Si2–N5 breaks.", "unstable_mode_per_cm": "148i", "that_mode_mostly_changes": ["Si2–N5"], "free_energy_at_25_C_kJ_per_mol": {"ωB97M-V": 64.7, "PBE0-D3(BJ)": 62.9, "r²SCAN-D4": 50.6, "LC-ωPBE-D3(BJ)": 62.4, "CCSD(T)": 77.7, "ωB97M-V in C-PCM": 72.9}, "energy_without_thermal_terms_by_ωB97M-V_kJ_per_mol": 13.8, "centre": "Si2", "centre's_charge": 1.76, "centre's_neighbours": [{"atoms": "Si2–N5", "group": "NH(Si)(Si), which leaves", "length_ang": 2.503, "bond_order": 0.18, "charge": -1.16, "hydrogen_bonds_accepted": 0}, {"atoms": "Si2–N1", "group": "NH₂", "length_ang": 1.7, "bond_order": 0.85, "charge": -1.04, "hydrogen_bonds_accepted": 0, "angle_from_the_leaving_atom": 84}, {"atoms": "Si2–N3", "group": "NH₃", "length_ang": 1.91, "bond_order": 0.49, "charge": -0.77, "hydrogen_bonds_accepted": 0, "angle_from_the_leaving_atom": 178}, {"atoms": "Si2–N4", "group": "NH₂", "length_ang": 1.706, "bond_order": 0.83, "charge": -1.03, "hydrogen_bonds_accepted": 0, "angle_from_the_leaving_atom": 84}, {"atoms": "Si2–O8", "group": "OH", "length_ang": 1.637, "bond_order": 0.76, "charge": -0.94, "hydrogen_bonds_accepted": 0, "angle_from_the_leaving_atom": 85}]}, {"point": "the products' complex", "molecules": "SiH₉N₃O₂ + Si₂H₇N + 2 H₂O", "free_energy_at_25_C_kJ_per_mol": {"ωB97M-V": -43.6, "PBE0-D3(BJ)": -45.1, "r²SCAN-D4": -58.1, "LC-ωPBE-D3(BJ)": -47.0, "CCSD(T)": -40.9, "ωB97M-V in C-PCM": -28.5}, "energy_without_thermal_terms_by_ωB97M-V_kJ_per_mol": -97.3, "centre": "Si2", "centre's_charge": 1.76, "centre's_neighbours": [{"atoms": "Si2–N5", "group": "NH(Si)(Si), which leaves", "length_ang": 3.727, "bond_order": 0, "charge": -1.2, "hydrogen_bonds_accepted": 0}, {"atoms": "Si2–N1", "group": "NH₃", "length_ang": 2.018, "bond_order": 0.4, "charge": -0.76, "hydrogen_bonds_accepted": 0}, {"atoms": "Si2–N3", "group": "NH₃", "length_ang": 1.991, "bond_order": 0.41, "charge": -0.76, "hydrogen_bonds_accepted": 0}, {"atoms": "Si2–N4", "group": "NH₂", "length_ang": 1.726, "bond_order": 0.79, "charge": -1.05, "hydrogen_bonds_accepted": 0}, {"atoms": "Si2–O8", "group": "OH", "length_ang": 1.688, "bond_order": 0.68, "charge": -0.93, "hydrogen_bonds_accepted": 0}, {"atoms": "Si2–O10", "group": "O", "length_ang": 1.607, "bond_order": 0.88, "charge": -1.06, "hydrogen_bonds_accepted": 3}]}], "other_minima": [{"point": "intermediate 3", "what": "an adduct", "molecules": "Si₃H₁₄N₄O + 3 H₂O", "free_energy_at_25_C_kJ_per_mol": {"ωB97M-V": -24.8, "PBE0-D3(BJ)": -29.2, "r²SCAN-D4": -35.7, "LC-ωPBE-D3(BJ)": -33.9, "CCSD(T)": -22.2, "ωB97M-V in C-PCM": -7.3}, "energy_without_thermal_terms_by_ωB97M-V_kJ_per_mol": -77.4, "centre": "Si2", "centre's_charge": 1.71, "centre's_neighbours": [{"atoms": "Si2–N5", "group": "N(Si)(Si), which leaves", "length_ang": 1.773, "bond_order": 0.64, "charge": -1.34, "hydrogen_bonds_accepted": 0}, {"atoms": "Si2–N1", "group": "NH₃", "length_ang": 2.024, "bond_order": 0.39, "charge": -0.75, "hydrogen_bonds_accepted": 0, "angle_from_the_leaving_atom": 91}, {"atoms": "Si2–N3", "group": "NH₃", "length_ang": 2.024, "bond_order": 0.39, "charge": -0.75, "hydrogen_bonds_accepted": 0, "angle_from_the_leaving_atom": 91}, {"atoms": "Si2–N4", "group": "NH₂", "length_ang": 1.719, "bond_order": 0.82, "charge": -1.02, "hydrogen_bonds_accepted": 0, "angle_from_the_leaving_atom": 116}, {"atoms": "Si2–O8", "group": "O", "length_ang": 1.608, "bond_order": 0.88, "charge": -1.03, "hydrogen_bonds_accepted": 3, "angle_from_the_leaving_atom": 115}], "imaginary_modes_counted_as_real_per_cm": ["2i"]}], "net_reaction": {"about": "That bond's reaction with the neutral reagent, between separate molecules in the continuum with no explicit water, each at 1 mol/L but for water, which is pure. Against eight measured equilibria, ωB97M-V's net reactions are 28 kJ/mol (109%) too favourable for the four in which HF replaces a borate's OH, and 6 (47%) off on average for the rest.", "smiles": "N[Si](N)(N)N([SiH3])[SiH3] + O >> N[Si](N)(N)O + [SiH3]N[SiH3]", "free_energy_at_25_C_kJ_per_mol": {"ωB97M-V": -39.8, "PBE0-D3(BJ)": -35.9, "r²SCAN-D4": -43.0, "LC-ωPBE-D3(BJ)": -33.3, "CCSD(T)": -39.8, "ωB97M-V in C-PCM": -43.4}, "energy_without_thermal_terms_by_ωB97M-V_kJ_per_mol": -16.6}, "other_saddles_or_held_points": {"about": "These are the structures' own B3LYP-D4 energies, with no thermal terms, above the reactants' complex. None is on the paths above.", "list": [{"between": ["intermediate 1", "an adduct"], "is_a_saddle": true, "energy_kJ_per_mol": 4.2, "changing_bonds_ang": ["N–H 1.32", "O–H 1.20"]}, {"between": ["intermediate 3", "intermediate 1"], "is_a_saddle": true, "energy_kJ_per_mol": 23.5, "changing_bonds_ang": ["N–H 1.27", "O–H 1.24", "O–H 1.75"]}, {"between": ["an adduct", "a side reaction's product"], "is_a_saddle": true, "energy_kJ_per_mol": 40.1, "changing_bonds_ang": ["N–Si 2.96", "Si–O 2.58"]}, {"between": ["intermediate 3", "a side reaction's product"], "is_a_saddle": true, "energy_kJ_per_mol": 49.5, "changing_bonds_ang": ["Si–O 2.58", "N–Si 3.01"]}, {"between": ["the products' complex", "an adduct"], "is_a_saddle": true, "energy_kJ_per_mol": 52.5, "changing_bonds_ang": ["Si–N 2.59"]}, {"between": ["the products' complex", "a side reaction's product"], "is_a_saddle": true, "energy_kJ_per_mol": 54.7, "changing_bonds_ang": ["Si–N 2.40", "N–Si 2.88"]}, {"between": ["intermediate 1", "a side reaction's product"], "is_a_saddle": true, "energy_kJ_per_mol": 68.4, "changing_bonds_ang": ["Si–O 2.74", "N–Si 3.02"]}, {"between": ["the products' complex", "an adduct"], "is_a_saddle": true, "energy_kJ_per_mol": 69.4, "changing_bonds_ang": ["N–H 1.17", "Si–N 2.12", "O–H 1.37"]}, {"between": ["an adduct", "a side reaction's product"], "is_a_saddle": true, "energy_kJ_per_mol": 71.5, "changing_bonds_ang": ["Si–N 2.04", "N–H 1.17", "O–H 1.38"]}, {"between": ["intermediate 3", "an adduct"], "is_a_saddle": true, "energy_kJ_per_mol": 75.9, "changing_bonds_ang": ["N–H 1.19", "O–H 1.36"]}]}, "starts_in_the_search": 9349, "series": ["Si–N(SiH₃)₂, with NH₂ or OH on the centre, in which what changes is the number of OH groups on the centre", "Si–N(SiH₃)₂, with NH₂ or F on the centre, in which what changes is the number of F groups on the centre", "Si(NH₂)₃ bound to N, in which what changes is the group that leaves", "Si(NH₂)₃ bound to SiH₃ through a bridge, in which what changes is the bridge", "Si(NH₂)₃–N(SiH₃)₂ with each etchant"], "structures_ang": {"the separate cluster": ["N 1.807 -1.118 0.863", "Si 0.476 -0.040 0.820", "N 1.180 1.517 1.002", "N -0.638 -0.689 1.956", "N -0.447 0.081 -0.665", "Si -1.771 -1.019 -0.920", "Si 0.114 1.170 -1.901", "H 1.645 -2.122 0.871", "H 2.655 -0.896 0.346", "H 0.599 2.352 0.958", "H 1.931 1.647 1.678", "H -1.552 -0.261 2.090", "H -0.289 -1.055 2.839", "H -2.937 -0.713 -0.053", "H -2.219 -0.906 -2.331", "H -1.373 -2.428 -0.673", "H -0.627 0.890 -3.157", "H -0.118 2.595 -1.552", "H 1.563 0.993 -2.170"], "the reactants' complex": ["N -0.071 -2.148 0.986", "Si 0.265 -0.500 0.596", "N -1.235 0.330 0.817", "N 0.711 -0.289 -1.059", "N 1.594 0.115 1.537", "Si 2.455 -0.941 2.622", "Si 2.093 1.780 1.405", "O 0.136 2.235 -2.175", "O -1.977 -2.957 -1.089", "O -2.150 1.301 -3.377", "O -3.018 -0.364 -1.301", "H 0.656 -2.844 0.822", "H -0.544 -2.357 1.865", "H -1.209 1.346 0.724", "H -1.755 0.102 1.666", "H 1.686 -0.478 -1.293", "H 0.113 -0.744 -1.751", "H 3.586 -0.161 3.188", "H 1.600 -1.416 3.739", "H 3.003 -2.128 1.920", "H 2.286 2.377 2.751", "H 1.040 2.534 0.684", "H 3.371 1.920 0.659", "H 0.392 1.390 -1.716", "H -0.017 2.868 -1.457", "H -2.395 -2.086 -1.277", "H -1.338 -2.747 -0.370", "H -1.353 1.718 -2.963", "H -2.764 2.033 -3.536", "H -2.421 -0.091 -0.557", "H -2.742 0.203 -2.057"], "saddle 1": ["N -0.847 -0.775 -0.353", "Si 0.157 0.746 -0.094", "N 0.358 1.466 -1.626", "N 1.330 0.435 1.099", "N -0.982 1.793 0.732", "Si -2.003 2.870 -0.183", "Si -1.209 1.579 2.450", "O 0.003 -1.924 -2.947", "O -0.184 -2.832 1.503", "O 1.709 -1.048 -1.275", "O 2.246 -2.930 0.352", "H -0.699 -1.200 -1.287", "H -0.636 -1.517 0.355", "H 0.937 0.987 -2.310", "H 0.477 2.475 -1.691", "H 1.630 1.193 1.709", "H 2.096 -0.194 0.877", "H -2.825 2.136 -1.179", "H -2.914 3.571 0.753", "H -1.211 3.895 -0.908", "H -1.367 0.142 2.788", "H -0.072 2.116 3.239", "H -2.437 2.299 2.865", "H -1.849 -0.568 -0.272", "H -0.143 -1.263 -3.640", "H 0.740 -2.935 1.143", "H -0.071 -2.442 2.382", "H 2.073 -2.178 -0.344", "H 2.504 -0.596 -1.590", "H 2.399 -3.736 -0.163", "H 0.787 -1.565 -2.385"], "intermediate 1": ["N -0.908 1.145 1.417", "Si 0.278 0.085 0.021", "N -0.951 0.575 -1.122", "N 0.147 -1.226 1.160", "N 1.565 1.277 0.297", "Si 1.585 2.711 -0.668", "Si 2.771 0.903 1.480", "O -2.044 -2.913 0.389", "O -0.294 -3.226 -1.861", "O -3.386 -0.855 -0.930", "O 1.105 -0.961 -1.106", "H -1.833 0.727 1.557", "H -0.463 1.190 2.338", "H -2.518 -0.374 -1.016", "H -1.428 1.468 -1.014", "H 0.830 -1.975 1.064", "H -0.044 -1.056 2.144", "H 1.666 2.402 -2.121", "H 2.758 3.540 -0.300", "H 0.355 3.525 -0.468", "H 2.191 0.820 2.848", "H 3.432 -0.401 1.209", "H 3.809 1.963 1.480", "H -3.631 -1.091 -1.837", "H -0.738 0.423 -2.106", "H -1.065 2.115 1.134", "H -1.317 -2.327 0.720", "H -2.647 -2.279 -0.061", "H -0.954 -3.255 -1.136", "H 1.492 -0.507 -1.866", "H 0.237 -2.422 -1.645"], "saddle 2": ["N -1.590 2.725 -1.344", "Si -0.727 1.261 -0.259", "N -1.457 1.953 1.139", "N 0.778 1.727 -0.940", "N 0.143 -0.160 0.828", "Si 1.131 0.385 2.204", "Si -0.983 -1.486 1.233", "O 2.217 -3.619 0.646", "O 1.715 -1.438 -0.750", "O -0.053 -1.429 -2.663", "O -1.647 0.138 -1.091", "H -2.610 2.693 -1.261", "H -1.301 3.674 -1.085", "H -1.138 -0.457 -1.698", "H -2.096 2.740 1.095", "H 1.660 1.269 -0.743", "H 0.905 2.547 -1.524", "H 1.833 1.638 1.863", "H 2.123 -0.671 2.519", "H 0.259 0.593 3.384", "H -0.418 -2.189 2.414", "H -2.312 -0.962 1.608", "H -1.074 -2.442 0.114", "H -0.374 -2.337 -2.769", "H -1.548 1.473 2.028", "H -1.382 2.613 -2.340", "H 1.822 -4.345 0.141", "H 2.044 -2.795 0.091", "H 2.509 -0.934 -0.976", "H 0.888 -0.682 0.103", "H 0.685 -1.483 -1.966"], "intermediate 2": ["N -1.530 0.367 0.776", "Si 0.008 -0.191 1.286", "N -0.813 -0.727 3.032", "N 1.173 0.725 2.161", "N 0.834 0.383 -0.465", "Si 1.013 2.145 -0.701", "Si 2.309 -0.557 -0.858", "O 0.402 -1.786 0.991", "O -0.939 -2.790 -1.147", "O -2.430 1.525 -2.123", "O -0.816 -0.507 -2.349", "H -0.345 -0.560 -3.193", "H -1.727 0.809 -0.117", "H -0.143 -1.240 3.612", "H -1.158 0.055 3.598", "H 1.214 0.728 3.176", "H 2.050 1.057 1.773", "H 2.319 2.556 -0.138", "H 0.999 2.422 -2.156", "H -0.086 2.869 -0.037", "H 1.941 -1.859 -1.440", "H 3.058 0.228 -1.874", "H 3.162 -0.704 0.337", "H 0.130 0.038 -1.240", "H -1.605 -1.359 2.886", "H -2.328 0.428 1.400", "H -0.931 -1.914 -1.677", "H -1.799 0.746 -2.285", "H -0.095 -2.215 0.246", "H -1.871 -2.966 -0.952", "H -1.994 2.291 -2.523"], "saddle 3": ["N -1.539 0.334 0.819", "Si -0.096 -0.270 1.484", "N -0.894 -0.765 3.148", "N 1.132 0.677 2.195", "N 0.925 0.468 -0.679", "Si 1.039 2.215 -0.779", "Si 2.375 -0.484 -0.968", "O 0.357 -1.770 1.011", "O -0.890 -2.775 -1.094", "O -2.320 1.526 -2.013", "O -0.953 -0.625 -2.449", "H -0.581 -0.728 -3.336", "H -1.628 0.783 -0.089", "H -0.239 -1.287 3.741", "H -1.225 0.030 3.709", "H 1.238 0.715 3.206", "H 2.008 0.901 1.736", "H 2.340 2.614 -0.186", "H 1.007 2.671 -2.193", "H -0.061 2.874 -0.045", "H 2.004 -1.832 -1.441", "H 3.219 0.162 -2.011", "H 3.190 -0.565 0.266", "H 0.188 0.095 -1.341", "H -1.704 -1.379 3.005", "H -2.308 0.600 1.430", "H -0.945 -1.924 -1.689", "H -1.786 0.694 -2.264", "H -0.137 -2.181 0.240", "H -1.807 -3.023 -0.907", "H -1.909 2.251 -2.506"], "the products' complex": ["N 2.794 0.893 0.260", "Si 1.545 -0.686 0.398", "N 0.468 -2.358 0.494", "N 1.787 -0.964 -1.289", "N -1.722 0.494 -0.951", "Si -3.160 1.054 -0.193", "Si -1.390 0.148 -2.602", "O 2.589 -1.445 1.484", "O 0.258 2.817 1.191", "O 0.357 0.217 0.994", "O -1.316 -0.669 2.792", "H 2.910 1.353 1.168", "H 2.406 1.604 -0.367", "H 0.149 -2.515 1.454", "H 0.975 -3.201 0.208", "H 2.194 -0.273 -1.912", "H 1.269 -1.663 -1.812", "H -4.187 1.316 -1.232", "H -3.714 0.067 0.776", "H -2.921 2.308 0.575", "H -2.602 0.482 -3.395", "H -0.248 0.941 -3.130", "H -1.068 -1.285 -2.840", "H 3.380 -0.966 1.763", "H -0.376 -2.302 -0.083", "H 3.734 0.674 -0.086", "H -0.929 0.364 -0.287", "H 0.301 1.809 1.108", "H -0.684 3.030 1.119", "H -0.678 -0.337 2.080", "H -2.123 -0.906 2.314"], "intermediate 3": ["N -1.003 -1.556 1.152", "Si -0.665 0.134 0.091", "N -0.485 1.862 -0.949", "N -2.331 0.509 0.292", "N 0.420 0.744 1.354", "Si 2.103 0.365 1.232", "Si -0.274 1.669 2.641", "O 0.057 -0.695 -1.081", "O -1.493 -1.493 -3.092", "O 1.776 0.240 -2.848", "O 1.207 -3.054 -0.886", "H -1.417 -1.404 2.077", "H -0.127 -2.061 1.301", "H -0.795 2.698 -0.445", "H -1.010 1.832 -1.828", "H -2.787 1.313 -0.128", "H -3.001 -0.105 0.745", "H 2.712 0.918 -0.006", "H 2.821 0.939 2.397", "H 2.340 -1.104 1.219", "H -1.275 0.887 3.414", "H 0.801 2.092 3.573", "H -0.959 2.890 2.139", "H 1.128 -0.095 -2.156", "H 0.492 2.018 -1.207", "H -1.622 -2.202 0.651", "H -0.889 -1.616 -3.838", "H 2.527 0.569 -2.334", "H -0.908 -1.190 -2.338", "H 0.767 -2.151 -0.935", "H 1.890 -2.951 -0.208"]}, "run_times": ["search by a learned potential (OrbMol-v2) plus a model of solvation (31 atoms): 997 s on 32 vCPUs (AMD EPYC).", "convergence of saddles, with the descents to their ends, by B3LYP-D4 in C-PCM water, in PySCF, 15 runs (31 atoms): 408 to 2,112 s each on 8 vCPUs (AMD EPYC, Intel Xeon).", "relaxation of the lowest candidates by B3LYP-D4 in C-PCM water, in PySCF, 7 runs (19 to 31 atoms): 97 to 735 s each on 8 vCPUs (AMD EPYC, Intel Xeon).", "vibrations by B3LYP-D4 in C-PCM water, in PySCF, 8 runs (31 atoms): 640 to 804 s each on 32 vCPUs (AMD EPYC, Intel Xeon).", "search by a learned potential (OrbMol-v2) plus a model of solvation, 3 runs (12 to 19 atoms): 99 to 350 s each on 16 vCPUs (AMD EPYC).", "vibrations by B3LYP-D4 in C-PCM water, in PySCF (19 atoms): 234 s on 16 vCPUs (AMD EPYC).", "relaxation of the lowest candidates by B3LYP-D4 in C-PCM water, in PySCF, 4 runs (3 to 12 atoms): 17 to 146 s each on 4 vCPUs (AMD EPYC).", "vibrations by B3LYP-D4 in C-PCM water, in PySCF, 4 runs (3 to 12 atoms): 7 to 235 s each on 4 vCPUs (AMD EPYC, Intel Xeon).", "search by a learned potential (OrbMol-v2) plus a model of solvation, 2 runs (3 to 10 atoms): 10 to 133 s each on 4 vCPUs (AMD EPYC).", "def2-TZVPD single points in PySCF, in four functionals in SMD water, and in ωB97M-V also in C-PCM and a vacuum, 13 runs (3 to 31 atoms): 18 to 1,518 s each on 4 vCPUs (AMD EPYC, Intel Xeon)."]}